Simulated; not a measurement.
{"formula": "Cs2PdCrS4", "space_group": "Fddd", "property": "band gap", "method": {"name": "HSE06, without phonons or spin–orbit coupling, but for the values that name the coupling", "program": "dft", "known_error": "In our tests on eight compounds of Cr, Fe, Co or Ni without moments, HSE06's gap was always wider than the measured one, by 0.5 to 2.3 eV, about as much as it lay above plain r²SCAN's."}, "notes": ["HSE06's band edges were sought on its k-mesh, at points where the ground state's bands lie at or near their edges, and where its own levels pointed to a narrower gap. So a place that symmetry doesn't fix is usually taken from those bands, and is only rough.", "Coordinates of k are in the reciprocal axes of the conventional cell."], "values": {"band_gap_eV": 1.09, "gap_type": "indirect", "valence_top_at": "near k = (0.53, 0.03, 0.03)", "conduction_bottom_at": "Γ", "least_direct_gap_eV": 1.16, "least_direct_gap_at": "near k = (0.51, 0.03, 0.04)", "band_gap_with_spin_orbit_eV": 1.09}, "structure": {"origin_choice": 2, "cell": {"a": 5.453, "b": 14.008, "c": 23.411}, "sites": [["Cs", "16g", 0.125, 0.125, 0.3024], ["Pd", "8a", 0.125, 0.125, 0.125], ["Cr", "8b", 0.125, 0.125, 0.625], ["S", "32h", 0.0888, 0.2842, 0.8218]], "relaxed_in": "r²SCAN+rVV10", "starting_structure": "a calculated one from the Alexandria database"}, "ground_state": {"method": "r²SCAN+rVV10", "program": "dft", "energy_above_hull_meV_per_atom": 111, "band_gap_eV": 0.4, "magnetic_order": "none"}, "notes_on_the_results": {"notes": ["Spin–orbit coupling doesn't change the gap in r²SCAN on this structure, and so is taken not to change HSE06's."]}, "run_times": {"this_property": ["HSE06 single point with band energies (16 atoms, 40 k-points, bands at 4 k-points): 32 s on 32 vCPUs (Intel Xeon).", "r²SCAN single point (16 atoms, 20 k-points): 9 s on 4 vCPUs (Intel Xeon).", "r²SCAN single point (16 atoms, 160 k-points): 7 s on 16 vCPUs (AMD EPYC).", "r²SCAN single point with band energies, 3 runs (16 atoms, 81 k-points): from 10 s (bands at 74 k-points) to 21 s (bands at 32 k-points) on 16 vCPUs, summing to 44 s.", "r²SCAN+SOC single point with band energies (16 atoms, 40 k-points, with a search for the band edges over many further k-points): 34 s on 16 vCPUs (Intel Xeon).", "Together these used 40 vCPU-minutes.", "Of these, the runs added for a study of the band edges with spin–orbit coupling (methods run: r²SCAN, r²SCAN+SOC) used 23 vCPU-minutes.", "A calculation may also rest on runs that weren't added for it."]}}